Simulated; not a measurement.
{"material": "amorphous SiO₂/largely crystalline HfO₂ with an oxide layer of 75% Ba and 25% Mg", "family": "dipole layers between amorphous silica and largely crystalline hafnia", "design": {"dopant": "Ba", "codopant": "Mg", "share": 25}, "added_cations_1e14_per_cm2": {"Ba": 5.44, "Mg": 1.81}, "method": "Learned potentials made this structure. NEP89 quenched the two films, and PET-MAD relaxed them, and then, with every mass set to 25 u, melted the middle of the stack at 5000 K, held it at 3200 K for 4.5 ps, cooled it to 1400 K in 9 ps and then to 100 K, and relaxed it. r²SCAN at 500 eV (PAW, Γ point, dipole correction) then relaxed it for up to 12 steps, towards 0.12 eV/Å. Atoms tagged 0 stayed where the potentials put them, and those tagged 2 moved as one body. The undoped stacks' and crystalline oxides' values were calculated beforehand in the DFT code, with the same PAW files. A threshold shift is the vacuum step of a blank, which is the same stack with a layer of HfO₂, less this stack's.", "check_against_measurements": "This method missed its check: for six elements, differences between mean shifts were 0.32 V off, where 0.25 was allowed and predicting no change gives 0.44. That supports a large change's direction, and not its size. The other quantities are unchecked. No measured shift was compared for Ba.", "limits": "There is no silicon channel, gate metal or fixed charge, and the layer was put at the interface by hand. The potentials have no explicit long-range electrostatics. PET-MAD's energies favour large dipoles more than r²SCAN's do, so it probably exaggerates differences between layers. The slab's free faces can set its gap. The melt's height is fixed by an assumed volume for each oxide, which the added thickness mostly repeats.", "note": "This is one small glass. Its step scatters from glass to glass by 0.6 to 1.2 V, depending on the layer, so only the mean of many is a prediction. A state's shares are as the DFT code divides it among the atoms, and another division would give other shares.", "zero_of_the_shifts": "The blank only adds HfO₂ to HfO₂, which should shift nothing, yet its vacuum step lies 0.26 ± 0.05 V from that of the stack with no layer, for an unknown cause. So the zero of these shifts is unsure by about that much, and those from the blank were mostly more negative than the measured ones.", "threshold_shift_of_all_cells_V": {"mean": -1.314, "standard_error": 0.082, "cells": 126, "mean_from_the_stack_with_no_layer": -1.048}, "r2SCAN": {"vacuum_step_hafnia_less_silica_eV": -0.67, "slab_gap_eV": 4.124, "highest_filled_state_shares": {"Si": 0.0, "O": 0.94, "Hf": 0.03, "Ba": 0.01, "Mg": 0.01}, "lowest_empty_state_shares": {"Si": 0.0, "O": 0.39, "Hf": 0.61, "Ba": 0.0, "Mg": 0.0}, "threshold_shift_V": -0.856, "largest_force_left_eV_per_angstrom": 0.057, "dopants": {"Ba": {"effective_coordination_number": 5.61, "oxygen_bond_angstrom": 2.696, "share_of_its_oxygens_on_Si": 0.57, "share_of_its_oxygens_on_Hf": 0.5}, "Mg": {"effective_coordination_number": 4.19, "oxygen_bond_angstrom": 2.005, "share_of_its_oxygens_on_Si": 0.44, "share_of_its_oxygens_on_Hf": 0.56}}, "Si_O_Si_bridges": 43, "oxygens_on_one_Si": 10, "O_O_bonds": 0}, "structure_from_the_learned_potentials": {"cell_angstrom": [10.5, 10.5, 30.0], "elements": "Si Si O O Si O Si O Si Si O O O O O O Si O O Si O O Si O O O O O Si O O O O Si O O Si Si O O Si O Si Si O O Si Si O O O O O O Si O O O O O O O Si O O Si O Si Si O O Si O O O Hf Hf O Hf Hf O Hf Hf O O O O O O Hf O O O O O O O O O Hf Hf O O O Hf Hf O O O Hf O O O O Hf O Hf O O Hf Hf O Hf Hf Hf Hf O O O O O Hf O Hf O O O O O Hf O O O Hf Ba Ba O Mg Ba Mg Ba Ba O Ba O O O O O O", "tags": "1010111100011110001000011011000000011001111000111010100111000110000100011122122211121221221112212221211211121222212111221211212111222211212111221111111111111111", "positions_angstrom": [[0.615, 3.552, 12.309], [3.743, 7.962, 6.522], [8.839, 2.067, 14.717], [6.683, 7.696, 8.417], [9.608, 9.132, 12.387], [8.029, 7.253, 10.457], [3.908, 8.92, 13.083], [2.696, 5.594, 9.543], [7.82, 4.75, 7.575], [2.595, 2.684, 7.851], [5.491, 1.182, 6.688], [3.903, 2.367, 12.643], [2.094, 4.167, 11.959], [7.637, 10.376, 15.74], [3.168, 9.114, 11.614], [7.615, 5.301, 9.093], [2.109, 6.927, 8.831], [10.08, 1.79, 8.688], [5.036, 7.75, 12.939], [6.416, 6.373, 9.301], [4.412, 10.348, 8.65], [3.906, 3.559, 8.171], [4.159, 0.345, 7.114], [7.09, 9.718, 9.592], [3.011, 8.67, 14.354], [9.396, 4.462, 7.412], [6.428, 1.878, 12.951], [5.218, 0.416, 11.113], [6.806, 7.455, 6.805], [1.114, 6.364, 7.699], [6.284, 1.548, 9.185], [2.072, 2.208, 9.288], [2.573, 7.153, 5.67], [4.028, 4.717, 9.291], [5.128, 5.672, 8.638], [0.346, 2.215, 11.244], [8.393, 8.605, 9.71], [6.64, 1.864, 7.619], [7.368, 5.939, 6.55], [0.791, 2.984, 13.821], [1.678, 9.172, 10.983], [9.359, 7.715, 13.033], [8.772, 0.428, 14.781], [9.496, 8.738, 6.877], [3.752, 9.564, 6.222], [1.523, 3.654, 7.178], [5.059, 1.188, 12.552], [0.785, 1.486, 9.848], [4.405, 3.903, 10.622], [0.493, 5.216, 5.482], [6.987, 5.825, 12.885], [6.892, 3.44, 7.342], [1.247, 10.458, 10.062], [9.544, 8.254, 8.438], [1.056, 6.641, 6.107], [9.204, 9.52, 10.829], [1.486, 7.871, 10.006], [8.874, 10.357, 13.215], [3.296, 7.754, 8.086], [2.926, 1.389, 6.961], [8.011, 1.134, 7.222], [4.614, 10.402, 13.456], [3.688, 3.89, 12.076], [10.473, 7.84, 5.925], [5.292, 7.533, 6.189], [9.605, 1.288, 7.194], [10.063, 10.273, 6.812], [5.708, 0.086, 9.636], [0.107, 3.94, 6.474], [7.954, 8.522, 6.335], [10.096, 2.412, 6.085], [5.564, 6.326, 12.353], [2.75, 0.821, 19.388], [5.647, 7.263, 18.583], [1.828, 3.988, 22.701], [8.548, 0.487, 24.083], [9.714, 3.823, 20.45], [4.547, 7.492, 22.508], [3.301, 0.489, 24.092], [5.962, 2.238, 22.982], [2.171, 9.333, 17.136], [1.753, 9.495, 18.981], [3.85, 3.617, 17.223], [9.799, 3.991, 22.497], [0.592, 2.239, 20.789], [9.798, 0.49, 22.501], [4.597, 2.242, 24.459], [5.748, 9.216, 20.887], [4.547, 0.493, 22.505], [0.715, 5.739, 22.983], [2.164, 2.301, 16.765], [5.439, 4.159, 18.549], [0.9, 7.593, 19.03], [9.796, 7.49, 22.498], [1.828, 7.491, 22.703], [5.534, 0.359, 18.478], [9.846, 2.242, 24.457], [7.406, 9.24, 24.507], [7.405, 5.735, 24.512], [4.673, 7.452, 20.309], [5.962, 9.239, 22.985], [0.219, 0.475, 18.713], [5.862, 5.661, 20.804], [2.155, 2.239, 24.518], [9.827, 7.615, 20.342], [9.643, 0.461, 20.46], [3.064, 3.353, 19.111], [2.156, 9.24, 24.517], [0.574, 9.321, 20.895], [3.3, 7.489, 24.094], [7.077, 0.489, 22.691], [4.547, 3.996, 22.507], [1.827, 0.489, 22.704], [0.065, 5.738, 20.886], [0.714, 2.239, 22.986], [5.305, 2.248, 20.778], [6.935, 5.675, 18.59], [9.98, 2.807, 17.128], [9.846, 9.235, 24.457], [8.551, 7.485, 24.084], [1.363, 2.198, 18.715], [7.404, 2.236, 24.506], [4.624, 0.332, 20.192], [1.688, 5.781, 18.442], [0.714, 9.238, 22.986], [0.332, 2.107, 15.53], [7.078, 3.989, 22.692], [8.468, 6.938, 19.068], [5.134, 2.708, 16.106], [3.102, 5.395, 17.065], [7.074, 7.487, 22.699], [3.3, 3.989, 24.094], [9.846, 5.736, 24.454], [8.55, 3.986, 24.082], [0.418, 5.931, 16.954], [3.307, 5.904, 20.017], [4.597, 5.74, 24.469], [8.621, 9.348, 20.1], [2.154, 5.74, 24.514], [4.483, 4.121, 20.366], [3.434, 8.958, 19.92], [0.604, 4.125, 18.958], [4.599, 9.242, 24.463], [5.96, 5.737, 22.99], [6.856, 3.914, 14.571], [8.19, 1.838, 11.271], [8.537, 2.057, 20.266], [9.489, 4.738, 17.418], [0.856, 8.002, 15.319], [8.721, 6.184, 12.02], [7.364, 9.053, 17.936], [4.126, 0.05, 16.108], [5.629, 6.528, 10.752], [7.284, 2.202, 17.855], [7.599, 5.182, 16.813], [10.332, 0.17, 15.369], [9.82, 4.47, 12.095], [8.352, 4.334, 19.151], [0.742, 9.28, 12.315], [4.482, 5.109, 12.847]]}, "structure_after_r2SCAN": {"cell_angstrom": [10.5, 10.5, 30.0], "elements": "Si Si O O Si O Si O Si Si O O O O O O Si O O Si O O Si O O O O O Si O O O O Si O O Si Si O O Si O Si Si O O Si Si O O O O O O Si O O O O O O O Si O O Si O Si Si O O Si O O O Hf Hf O Hf Hf O Hf Hf O O O O O O Hf O O O O O O O O O Hf Hf O O O Hf Hf O O O Hf O O O O Hf O Hf O O Hf Hf O Hf Hf Hf Hf O O O O O Hf O Hf O O O O O Hf O O O Hf Ba Ba O Mg Ba Mg Ba Ba O Ba O O O O O O", "tags": "1010111100011110001000011011000000011001111000111010100111000110000100011122122211121221221112212221211211121222212111221211212111222211212111221111111111111111", "positions_angstrom": [[0.562, 3.496, 12.298], [3.743, 7.962, 6.522], [8.739, 1.821, 14.494], [6.683, 7.696, 8.417], [9.608, 8.95, 12.364], [7.937, 7.219, 10.435], [3.841, 8.844, 13.05], [2.699, 5.598, 9.544], [7.82, 4.75, 7.575], [2.595, 2.684, 7.851], [5.491, 1.182, 6.688], [3.835, 2.327, 12.601], [2.036, 4.142, 11.964], [7.572, 10.208, 15.765], [3.137, 9.056, 11.571], [7.615, 5.301, 9.093], [2.109, 6.927, 8.831], [10.08, 1.79, 8.688], [5.016, 7.718, 12.921], [6.416, 6.373, 9.301], [4.412, 10.348, 8.65], [3.906, 3.559, 8.171], [4.159, 0.345, 7.114], [7.092, 9.722, 9.6], [2.92, 8.521, 14.286], [9.396, 4.462, 7.412], [6.339, 1.774, 12.974], [5.182, 0.372, 11.109], [6.806, 7.455, 6.805], [1.114, 6.364, 7.699], [6.284, 1.548, 9.185], [2.072, 2.208, 9.288], [2.573, 7.153, 5.67], [4.028, 4.717, 9.291], [5.128, 5.672, 8.638], [0.346, 2.156, 11.247], [8.356, 8.563, 9.687], [6.64, 1.864, 7.619], [7.368, 5.939, 6.55], [0.707, 2.94, 13.81], [1.642, 9.153, 10.961], [9.472, 7.486, 12.934], [8.687, 0.197, 14.752], [9.496, 8.738, 6.877], [3.752, 9.564, 6.222], [1.523, 3.654, 7.178], [4.965, 1.124, 12.553], [0.782, 1.477, 9.837], [4.368, 3.882, 10.617], [0.493, 5.216, 5.482], [6.932, 5.753, 12.884], [6.892, 3.44, 7.342], [1.233, 10.442, 10.037], [9.544, 8.254, 8.438], [1.056, 6.641, 6.107], [9.205, 9.397, 10.824], [1.443, 7.857, 9.983], [8.73, 10.035, 13.223], [3.296, 7.754, 8.086], [2.926, 1.389, 6.961], [8.011, 1.134, 7.222], [4.472, 10.348, 13.445], [3.628, 3.859, 12.057], [10.473, 7.84, 5.925], [5.292, 7.533, 6.189], [9.605, 1.288, 7.194], [10.063, 10.273, 6.812], [5.704, 0.09, 9.636], [0.107, 3.94, 6.474], [7.954, 8.522, 6.335], [10.096, 2.412, 6.085], [5.522, 6.279, 12.348], [2.538, 0.482, 19.246], [5.374, 6.933, 18.534], [1.534, 3.64, 22.641], [8.253, 0.138, 24.023], [9.453, 3.478, 20.389], [4.252, 7.144, 22.447], [3.007, 0.141, 24.032], [5.668, 1.89, 22.922], [1.967, 8.894, 17.095], [1.498, 9.147, 18.917], [3.612, 3.346, 17.162], [9.504, 3.643, 22.436], [0.342, 1.892, 20.718], [9.503, 0.141, 22.44], [4.303, 1.894, 24.399], [5.486, 8.868, 20.824], [4.252, 0.144, 22.444], [0.42, 5.391, 22.922], [1.938, 2.009, 16.701], [5.177, 3.828, 18.498], [0.639, 7.252, 18.996], [9.502, 7.142, 22.437], [1.533, 7.142, 22.642], [5.308, 0.006, 18.417], [9.551, 1.893, 24.396], [7.111, 8.892, 24.446], [7.11, 5.386, 24.451], [4.398, 7.12, 20.258], [5.668, 8.891, 22.924], [-0.006, 0.139, 18.639], [5.586, 5.321, 20.748], [1.86, 1.891, 24.458], [9.563, 7.276, 20.289], [9.392, 0.113, 20.384], [2.795, 3.044, 19.048], [1.861, 8.891, 24.457], [0.304, 8.986, 20.834], [3.005, 7.141, 24.034], [6.782, 0.14, 22.631], [4.253, 3.648, 22.447], [1.532, 0.141, 22.644], [-0.195, 5.392, 20.824], [0.42, 1.89, 22.926], [5.027, 1.902, 20.713], [6.662, 5.35, 18.576], [9.702, 2.547, 16.99], [9.552, 8.887, 24.397], [8.256, 7.137, 24.023], [1.131, 1.861, 18.663], [7.109, 1.888, 24.445], [4.379, -0.017, 20.126], [1.419, 5.446, 18.409], [0.419, 8.89, 22.925], [0.173, 1.937, 15.441], [6.783, 3.641, 22.632], [8.207, 6.594, 19.027], [4.896, 2.484, 16.01], [2.84, 5.109, 17.008], [6.779, 7.138, 22.639], [3.005, 3.64, 24.033], [9.551, 5.388, 24.394], [8.256, 3.638, 24.021], [0.158, 5.637, 16.915], [3.036, 5.57, 19.968], [4.302, 5.391, 24.408], [8.374, 9.018, 19.976], [1.859, 5.391, 24.453], [4.212, 3.781, 20.31], [3.16, 8.632, 19.896], [0.325, 3.782, 18.884], [4.304, 8.893, 24.403], [5.665, 5.388, 22.93], [6.683, 3.783, 14.553], [8.213, 1.599, 11.446], [8.297, 1.711, 20.18], [9.223, 4.455, 17.391], [0.804, 7.576, 15.217], [8.646, 6.041, 11.955], [7.107, 8.685, 17.822], [3.802, -0.17, 16.113], [5.587, 6.48, 10.749], [7.043, 1.876, 17.782], [7.336, 4.917, 16.788], [10.256, -0.021, 15.298], [9.758, 4.384, 12.047], [8.077, 4.004, 19.12], [0.716, 9.258, 12.298], [4.417, 5.077, 12.839]]}, "run_times": ["melt and quench of 2 cells with the learned potential PET-MAD, 64 runs (160 atoms): 1,938 to 5,224 s each on 4 vCPUs (AMD EPYC, Intel Xeon).", "r²SCAN relaxation, 127 runs (160 atoms): 118 to 1,087 s each on 16 vCPUs (AMD EPYC, Intel Xeon).", "HSE06 single point, 4 runs (160 atoms): 480 to 941 s each on 16 vCPUs (AMD EPYC, Intel Xeon)."]}